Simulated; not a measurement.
{"formula": "B13C2", "space_group": "R-3m", "property": "core-level binding energy in X-ray photoemission", "of": {"line": "B 1s"}, "method": {"name": "HSE06 without the valence electrons' spin–orbit coupling, with a core electron lifted to the Fermi level on one atom in a supercell of 60 atoms, and the valence electrons relaxed (ΔSCF)", "program": "dft", "known_error": "In our tests without moments, this calculation in HSE06 missed 25 measured lines of B to Ti by 0.45 eV on average, mostly on the low side."}, "notes": ["The sites of B are numbered as the structure lists them, and a value without a site is the mean over its atoms.", "The energies are the calculation's own, with no measured line to set their scale. In the supercell, the DFT code's search for a lower state of the electrons was off. Satellites, vibrations and surfaces are left out."], "structure": {"cell": {"a": 5.646, "c": 12.091}, "sites": [["B", "3a", 0, 0, 0], ["B", "18h", 0.1054, 0.8946, 0.3868], ["B", "18h", 0.1616, 0.8384, 0.1418], ["C", "6c", 0, 0, 0.1189]], "relaxed_in": "r²SCAN", "starting_structure": "a calculated one from the Materials Project"}, "values": {"binding_energy_from_the_fermi_level_eV": 185.93, "binding_energy_from_the_fermi_level_by_site_eV": {"B1": 187.91, "B2": 185.52, "B3": 186.02}, "counted_from": "the Fermi level"}, "ground_state": {"method": "r²SCAN", "program": "dft", "energy_above_hull_meV_per_atom": 0, "magnetic_order": "none"}, "notes_on_the_results": {"notes": ["The same calculation in plain r²SCAN gives a mean of 186.61 eV. Part of that difference is the core's own, and alike in all of the element's crystals."]}, "run_times": {"this_property": ["HSE06 single point (15 atoms, 6×6×6 k-mesh): 23 s on 16 vCPUs (AMD EPYC).", "HSE06 ΔSCF core-level binding energy from a ground state and a spin-polarised core-hole run (60 atoms, 54 k-points): 8.7 min on 16 vCPUs (AMD EPYC).", "HSE06 ΔSCF core-level binding energy from a ground state and a spin-polarised core-hole run, 2 runs (60 atoms, 54 k-points): 10 to 14 min each on 32 vCPUs (AMD EPYC).", "r²SCAN single point (15 atoms, 6×6×6 k-mesh): 6 s on 4 vCPUs (AMD EPYC).", "r²SCAN ΔSCF core-level binding energy from a ground state and a spin-polarised core-hole run, 3 runs (60 atoms, 54 k-points): 23 to 69 s each on 16 vCPUs (AMD EPYC), summing to 2.4 min.", "Together these used 16 vCPU-hours."]}}